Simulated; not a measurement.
{"formula": "Y2HfZn6", "space_group": "P6/mmm", "property": "electric field gradients and quadrupole couplings", "method": {"name": "r²SCAN", "program": "dft", "known_error": "In our tests on 74 crystals, none a known magnet or with a U, 83 quadrupole couplings lay typically 10% from the measured ones, but small ones can be far off, and in four salts with nearly degenerate d orbitals Fe's Mössbauer splittings were mostly 1.6 to 3 times too large."}, "notes": ["The gradients are for atoms at rest. Vzz is the tensor's principal value of largest size. A coupling is the size of eQVzz/h, for the isotope's tabulated quadrupole moment Q (Stone, IAEA, INDC(NDS)-0833, 2021).", "Spin–orbit coupling is left out, which can move the gradients at and beside Hf. In our tests it moved some heavy elements' by next to nothing, and Bi's in Bi₂Se₃ by over half.", "The gradients are those of the magnetic state, whose order, uneven filling of the orbitals or slight distortion can give a site a gradient or an asymmetry that the structure's symmetry forbids. Where it makes a site's atoms differ, the largest is given. An NQR line leaves out the hyperfine field of that order, which would split it."], "caution": "Some of these results are doubtful; see the notes after them.", "structure": {"cell": {"a": 7.573, "c": 3.372}, "sites": [["Y", "2c", "1/3", "2/3", 0], ["Hf", "1a", 0, 0, 0], ["Zn", "6k", 0.3267, 0, 0.5]], "relaxed_in": "r²SCAN", "starting_structure": "a calculated one from the Alexandria database"}, "values": {"sites": {"Y": {"Vzz_1e21_V_per_m2": -3.2, "asymmetry": 0.0}, "Hf": {"Vzz_1e21_V_per_m2": -19.4, "asymmetry": 0.0, "isotope": "177Hf", "quadrupole_coupling_size_MHz": 1585, "highest_NQR_line_MHz": 340}, "Zn": {"Vzz_1e21_V_per_m2": 6.89, "asymmetry": 0.03, "Vzz_axis": "along c", "isotope": "67Zn", "quadrupole_coupling_size_MHz": 20.3, "highest_NQR_line_MHz": 6.1}}}, "ground_state": {"method": "r²SCAN", "program": "dft", "energy_above_hull_meV_per_atom": 42, "magnetic_order": "ferromagnetic"}, "notes_on_the_results": {"notes": ["At Y and Hf, a coarser mesh of k-points may change the gradient by up to a quarter, or by 0.04 × 10²¹ V/m² where it is small.", "The remaining notes are on the crystal's structure and ground state.", "DFT often gives a metal weak moments that the real one lacks, so this one's may not be real."]}, "run_times": {"this_property": ["r²SCAN single point with electric field gradients, 2 runs (9 atoms, spin-polarised): 35 s (1,539 k-points) and 54 s (2,904 k-points) on 16 vCPUs (AMD EPYC)."]}}